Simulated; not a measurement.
{"material": "amorphous B₆₅C₂₅H₁₀ at 1.639 g/cm³", "family": "covalent amorphous films", "design": {"base": "B", "second": "H", "second_percent": 10, "third": "C", "third_percent": 25, "fourth": null, "fourth_percent": 0, "packing": 64}, "nominal_atomic_percent": {"B": 65.0, "C": 25.0, "H": 10.0}, "method": "One cell of this glass, which learned potentials quenched from the melt and DFT then relaxed. One cell's values scatter about the glass's. Springs hindered gas molecules from forming while it was hot, and where there is Si they also hinder any O from bonding to C or H. The density is an input. So fast a quench leaves far more dangling bonds than a real film has, and the composition may really crystallise or unmix. VASP then calculated the cells in r²SCAN+rVV10 at one k-point, without spin. A cell counts as relaxed if no force is over 0.15 eV/Å. A learned potential proposes how the ions follow a strain or a field, and directions in which it slides are pinned. That can leave one cell's modulus a fifth too high. The moduli are Voigt's averages, an upper bound. Neighbours are counted within 0.4 Å of the sum of their covalent radii but not across four-membered rings, and their means are over the atoms other than hydrogen. The mean bond length averages each kind of bond's median, and leaves out bonds to hydrogen. The formation energy is from the elements' crystals and molecules, whose runs had their own cutoff and k-meshes, with no correction. The electrons' responses are plain r²SCAN's. The spectrum is of independent electrons on a finer mesh, with the empty bands raised by HSE06's shift. The index is at 633 nm, from ε∞ in a finite field, with that spectrum's dispersion. A defect's absorption can pull a cell's index below √ε∞.", "check_against_measurements": {"summary": "Against measurements on deposited films, at their measured densities, this method's mean error, and its root-mean-square error in a change, were: Young's modulus 15% high and 31% (9 cases, and 4 with no value); index 31% high and 76% (10 cases, and 7 with no value); dielectric constant κ 4% low and 23% (13 cases, and 1 with no value). Over amorphous materials of all sorts, they were 1% high and 2% for 50 bond lengths, and 1% high and 13% for 53 coordination numbers. The index did no better than predicting no change. No formation energy or thermal conductivity was compared.", "properties": {"Young's modulus": {"bar": "missed, with an error in a change of 31%, against a bar of 22% and 143% for predicting no change", "least_change_taken_as_resolved": "37%"}, "dielectric constant κ": {"bar": "missed, with an error in a change of 23%, against a bar of 15% and 40% for predicting no change", "least_change_taken_as_resolved": "27%"}, "mean bond length": {"bar": "missed, with an error in a change of 2.7% among films, against a bar of 2% and 22% for predicting no change", "least_change_taken_as_resolved": "4%"}, "mean coordination number": {"bar": "missed, with an error in a change of 13% (15% among films), against a bar of 10% and 69% for predicting no change", "least_change_taken_as_resolved": "17%"}}, "failed": {"refractive index": "an error in a change of 76%, against a bar of 3.5% and 18% for predicting no change"}}, "atoms_in_the_cell": {"B": 71, "C": 27, "H": 11}, "density_g_per_cm3": 1.639, "youngs_modulus_gpa": 162.222, "mean_coordination": 4.827, "mean_bond_length_angstrom": 1.711, "formation_energy_ev_per_atom": 0.31, "pressure_gpa": -2.637, "bulk_modulus_gpa": 100.711, "shear_modulus_gpa": 65.861, "hse06_gap_between_levels_at_gamma_ev": 0.502, "failures": ["It gave no response to a field. The electrons didn't reach self-consistency."], "structure_from_the_learned_potential": {"cubic_cell_side_angstrom": 10.377, "positions_angstrom": {"B": [[7.863, 2.205, 6.383], [3.482, 4.315, 7.208], [5.937, 1.925, 2.72], [2.814, 4.074, 9.834], [9.81, 4.585, 8.781], [3.836, 0.695, 0.695], [2.241, 8.471, 2.958], [10.049, 1.912, 0.229], [1.158, 6.42, 2.054], [3.194, 3.919, 5.514], [2.185, 9.372, 8.135], [9.29, 3.202, 2.792], [10.173, 1.047, 7.038], [9.401, 3.109, 8.016], [3.507, 8.236, 6.575], [4.921, 6.085, 9.352], [1.962, 1.564, 6.358], [4.713, 3.274, 6.269], [0.032, 7.375, 9.3], [3.61, 8.619, 1.751], [6.8, 1.9, 1.208], [3.854, 7.531, 3.74], [0.335, 1.104, 4.64], [8.974, 1.775, 9.305], [4.662, 0.602, 7.354], [2.88, 0.632, 7.646], [1.581, 6.346, 9.613], [6.239, 1.565, 4.448], [8.579, 2.309, 1.224], [0.58, 5.825, 8.29], [4.717, 2.202, 3.88], [6.266, 3.285, 3.91], [3.16, 9.971, 2.808], [3.59, 0.46, 6.024], [6.211, 3.526, 2.043], [9.018, 6.678, 10.225], [3.202, 6.805, 8.561], [3.522, 2.063, 5.088], [5.48, 2.136, 7.357], [1.403, 2.075, 0.211], [0.888, 2.781, 4.339], [5.669, 4.478, 9.215], [4.454, 3.035, 2.468], [0.376, 6.338, 0.5], [7.349, 3.509, 0.714], [8.366, 5.178, 9.48], [3.465, 4.69, 2.908], [3.625, 5.89, 1.549], [0.773, 4.831, 9.916], [4.693, 3.468, 8.077], [9.218, 6.274, 8.431], [5.046, 4.045, 4.802], [10.049, 0.243, 8.588], [9.487, 9.138, 9.086], [5.137, 5.242, 7.725], [8.763, 4.084, 1.498], [0.665, 9.122, 8.739], [1.95, 9.975, 6.33], [4.333, 4.845, 0.083], [1.488, 3.974, 1.836], [5.013, 1.448, 5.772], [4.711, 4.372, 1.639], [9.57, 5.044, 0.345], [8.433, 0.025, 9.031], [3.25, 5.982, 10.059], [2.076, 2.095, 8.221], [0.43, 1.797, 8.989], [0.889, 1.3, 3.065], [7.219, 1.213, 9.039], [4.137, 1.813, 8.652], [10.1, 1.865, 1.97]], "C": [[2.142, 2.778, 5.277], [6.999, 2.049, 7.644], [0.594, 3.059, 2.797], [3.604, 5.884, 7.317], [2.372, 1.108, 1.014], [3.273, 8.972, 4.088], [0.947, 7.606, 3.068], [3.807, 4.962, 4.426], [2.108, 0.692, 2.319], [3.179, 9.344, 5.533], [4.775, 1.354, 10.023], [4.324, 9.929, 1.607], [1.638, 3.644, 0.318], [6.139, 1.387, 10.227], [7.793, 2.838, 8.682], [3.345, 8.332, 8.153], [2.202, 5.294, 2.231], [4.183, 7.245, 2.19], [3.81, 6.388, 4.829], [8.786, 2.704, 4.205], [9.402, 2.297, 6.543], [3.064, 3.321, 8.47], [0.756, 0.479, 5.969], [3.667, 6.761, 6.152], [7.205, 4.035, 9.554], [9.865, 2.527, 5.115], [7.496, 2.451, 4.822]], "H": [[1.024, 5.696, 7.195], [5.397, 9.787, 1.727], [8.295, 7.392, 0.476], [6.003, 5.398, 6.925], [5.612, 7.022, 9.616], [0.092, 8.231, 2.785], [8.689, 6.687, 7.445], [5.275, 7.285, 2.033], [0.825, 7.272, 4.1], [4.247, 8.716, 8.638], [5.32, 10.07, 7.725]]}}, "structure_relaxed_by_dft": {"cubic_cell_side_angstrom": 10.377, "positions_angstrom": {"B": [[7.86, 2.194, 6.398], [3.467, 4.32, 7.241], [5.91, 1.94, 2.744], [2.81, 4.032, 9.846], [9.808, 4.57, 8.779], [3.803, 0.769, 0.655], [2.538, 8.228, 2.859], [9.983, 1.865, 0.252], [1.131, 6.418, 2.026], [3.156, 3.915, 5.559], [2.169, 9.342, 8.075], [9.287, 3.156, 2.803], [10.227, 0.989, 6.995], [9.535, 3.021, 8.062], [3.449, 8.243, 6.555], [4.905, 6.121, 9.459], [1.962, 1.558, 6.283], [4.706, 3.325, 6.301], [0.049, 7.358, 9.267], [3.541, 8.625, 1.536], [6.831, 1.924, 1.219], [3.872, 7.517, 3.818], [0.286, 1.087, 4.575], [8.915, 1.835, 9.322], [4.652, 0.665, 7.405], [2.824, 0.612, 7.583], [1.577, 6.353, 9.591], [6.2, 1.613, 4.469], [8.566, 2.322, 1.261], [0.574, 5.797, 8.294], [4.666, 2.085, 3.87], [6.234, 3.324, 3.936], [3.206, 9.884, 2.717], [3.624, 0.46, 6.045], [6.223, 3.541, 2.119], [9.035, 6.673, 10.213], [3.257, 6.808, 8.61], [3.513, 2.071, 5.092], [5.48, 2.194, 7.401], [1.321, 2.025, 0.186], [0.9, 2.754, 4.307], [5.65, 4.532, 9.285], [4.497, 2.933, 2.386], [0.38, 6.36, 0.495], [7.331, 3.575, 0.768], [8.383, 5.184, 9.487], [3.457, 4.654, 2.925], [3.578, 5.81, 1.569], [0.812, 4.836, 9.902], [4.717, 3.539, 8.121], [9.212, 6.271, 8.422], [5.087, 4.099, 4.885], [10.074, 0.14, 8.509], [9.456, 9.154, 9.136], [5.085, 5.327, 7.827], [8.813, 4.093, 1.51], [0.605, 9.03, 8.636], [1.989, 9.968, 6.207], [4.315, 4.808, 0.12], [1.456, 3.899, 1.798], [4.983, 1.516, 5.818], [4.668, 4.371, 1.693], [9.603, 5.036, 0.34], [8.453, 0.07, 9.086], [3.195, 5.923, 10.102], [2.081, 2.068, 8.227], [0.367, 1.874, 8.97], [0.913, 1.263, 3.034], [7.231, 1.245, 9.084], [4.233, 1.917, 8.693], [10.088, 1.855, 1.956]], "C": [[2.102, 2.81, 5.304], [7.01, 2.083, 7.673], [0.606, 3.008, 2.779], [3.497, 5.893, 7.342], [2.338, 1.098, 0.962], [3.509, 9.004, 4.055], [1.1, 7.587, 3.039], [3.777, 4.946, 4.449], [2.134, 0.649, 2.276], [3.237, 9.339, 5.483], [4.793, 1.452, 10.079], [4.303, 9.853, 1.359], [1.626, 3.585, 0.29], [6.165, 1.424, 10.269], [7.767, 2.86, 8.736], [3.337, 8.341, 8.184], [2.161, 5.215, 2.209], [3.945, 7.241, 2.196], [3.779, 6.363, 4.854], [8.765, 2.65, 4.198], [9.413, 2.236, 6.559], [3.068, 3.284, 8.501], [0.788, 0.449, 5.886], [3.606, 6.757, 6.177], [7.194, 4.077, 9.584], [9.831, 2.464, 5.104], [7.469, 2.445, 4.855]], "H": [[1.012, 5.698, 7.192], [5.387, 9.73, 1.419], [8.298, 7.376, 0.457], [5.931, 5.535, 7.014], [5.565, 7.037, 9.854], [0.342, 8.342, 2.801], [8.677, 6.704, 7.445], [5.01, 7.539, 2.199], [1.002, 7.273, 4.085], [4.295, 8.771, 8.501], [5.312, 10.136, 7.786]]}}, "run_times": ["melt and quenches on learned NEPs in LAMMPS, and an anneal on PET-MAD-S 1.6, 6 runs (109 to 110 atoms): 2,953 to 3,352 s each on 4 vCPUs (Intel Xeon).", "r²SCAN+rVV10 relaxation in VASP, 6 runs (109 to 110 atoms): 1,180 to 1,586 s each on 16 vCPUs (AMD EPYC, Intel Xeon).", "r²SCAN response to a field in VASP, with no result, 3 runs: 3,378 to 11,169 s each on 16 vCPUs (AMD EPYC).", "r²SCAN+rVV10 elastic constants in VASP, 6 runs (109 to 110 atoms): 733 to 2,104 s each on 16 vCPUs (AMD EPYC, Intel Xeon).", "HSE06 levels in VASP, 4 runs (109 to 110 atoms): 79 to 123 s each on 16 vCPUs (AMD EPYC).", "r²SCAN optical spectrum in VASP, 4 runs (109 to 110 atoms): 219 to 485 s each on 16 vCPUs (AMD EPYC, Intel Xeon).", "r²SCAN response to a field in VASP (110 atoms): 1,431 s on 16 vCPUs (Intel Xeon).", "a step, with no result: 289 s on 16 vCPUs (Intel Xeon)."]}